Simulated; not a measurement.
{"material": "Al0.75Sc0.25N with Y on 8.33% of the cation sites, as a (0001) film at -1% biaxial strain", "series": ["Wurtzites with 4 Y on cation sites, in a cell of 48 formula units, as a film at -1% strain: the host changes", "Al0.75Sc0.25N with 4 X on cation sites, in a cell of 48 formula units, as a film at -1% strain: the element X changes", "Al0.75Sc0.25N with 4 Y on cation sites, in a cell of 48 formula units, as a film: the strain changes", "Al0.75Sc0.25N with n Y on cation sites, in a cell of 48 formula units, as a film at -1% strain: the number n changes"], "method": "Plane-wave PAW DFT in our DFT code, with static nuclei, in a neutral periodic cell of 48 formula units, Al32Sc12Y4N48. Structures were searched with the learned potential PET-MAD, which also proposed the steps, and relaxed on r²SCAN+rVV10's forces at the k-point (¼, ¼, ¼). Values in r²SCAN, PBEsol and LDA are each relaxed again in that functional, on its own lattice, and HSE06's are single points on the r²SCAN+rVV10 structures. Energies, gaps and charges are taken on four k-points that include Γ, after a search for lower electronic states, which also tries spin in the main method, and in the others if the gap is narrow. A gap is between the last filled and the first empty level there, a defect's included. The smooth cutoff is centred at 570 eV, or 510 eV in HSE06. The film is a bulk cell with no surfaces, whose plane is held at this strain from the same composition's stress-free wurtzite phase (positive is tensile). Its height is free. The cations are in one fixed quasi-random arrangement. VASP 6.6.1 repeated the r²SCAN+rVV10 points at (¼, ¼, ¼) and 600 eV. Coordinations are Hoppe's effective ones, with their weighted bond lengths. The dopants' and vacancies' sites aren't searched again in the reversed state, so it can differ in energy. Uniform reversal is a climbing elastic band on which the columns of atoms along c are held in step. The atoms are otherwise free. A barrier is its top over the starting state. That top wasn't tested for a second unstable direction, so a lower way may lie beside it. The polarisation is half the charge that a reversal moves along c, by Berry phases. Those phases, and the images' and the reversed state's energies, are at (¼, ¼, ¼). The steepest slope is the field along c at which the band's own path would run downhill throughout. Nothing is relaxed in a field, so it only estimates the intrinsic coercive field. Real films switch by nuclei and moving walls, at lower fields. The free path holds no atoms, and its barrier depends on the cell's size. It was searched with PET-MAD, on which its way between the saddles rests. The other methods have only the saddle that is highest in the main one.", "known_errors": ["The checks against measurements give mean differences, for r²SCAN+rVV10 unless another method is named. Our marks were set beforehand. A value's is in brackets, and changes between compositions or stresses have to be within 50% of their size, with 80% going the right way.", "The polarisation, against the remanent one of AlScN, AlBN, AlYN, AlGdN, GaScN and ZnMgO films: 7% off on 15 values (mark 10%); the changes are 37% off; 6 of 6 go the right way. This met our marks.", "The steepest slope of a uniform reversal's energy against its polarisation, in stress-free cells, against alloy films' coercive fields: 4.0 times as large on 9 values (mark 50%). This missed our marks. In clamped AlScN it's 6 times. Films switch by nuclei and moving walls.", "That slope's relative changes, against those of coercive fields: the changes are 39% off; 12 of 14 go the right way. This met our marks.", "Barriers have no measured values. Other dopants weren't checked, nor the effects of vacancies.", "VASP's r²SCAN+rVV10 differs by 1% on 6 barriers (of 228 meV per formula unit on average).", "In undoped crystals, on 24 barriers (of 409 meV per formula unit on average), the differences from the RPA are 3% for r²SCAN+rVV10, 4% for r²SCAN, 8% for PBEsol, 4% for LDA and 2% for HSE06.", "The free path is searched twice, the second time harder, and the lower sound one is kept. ", "Our DFT code warns that the Berry phases' mesh is coarse, but 2×2×4 k-points changed 7 polarisations by 0.2% at most.", "Another quasi-random arrangement of the dopants changed 12 uniform barriers by 4% on average, and 19 meV per formula unit at most."], "starting_state": {"r²SCAN+rVV10": {"a_A": 3.251, "c_A": 5.089, "c_over_a": 1.565, "mean_u": 0.3902, "least_and_most_buckling_of_a_column_A": [0.32, 0.68], "volume_per_cation_site_A3": 23.29, "by_element": {"Al": {"coordination": 4.0, "bond_A": 1.903, "bader_charge_e": 2.49}, "Y": {"coordination": 4.0, "bond_A": 2.195, "bader_charge_e": 1.96}, "Sc": {"coordination": 4.0, "bond_A": 2.077, "bader_charge_e": 1.88}, "N": {"coordination": 3.7, "bond_A": 1.943, "bader_charge_e": -2.29}}, "mean_stress_in_the_plane_GPa": -3.1}, "gap_eV": {"r²SCAN+rVV10": 3.7, "HSE06": 4.58}}, "uniform_reversal": {"by the layered hexagonal structure": {"motion": "Each buckled layer flattens, and buckles the other way.", "barrier_meV_per_formula_unit": {"r²SCAN+rVV10": 343.6, "r²SCAN": 351.1, "PBEsol": 296.7, "LDA": 297.5, "HSE06": 338.0, "r²SCAN+rVV10 in VASP": 343.6}, "polarisation_uC_per_cm2": {"r²SCAN+rVV10": 115.1, "r²SCAN": 115.3, "PBEsol": 113.7, "LDA": 114.7}, "steepest_slope_as_a_field_there_and_back_MV_per_cm": {"r²SCAN+rVV10": [29.6, 28.3], "r²SCAN": [29.9, 28.7], "PBEsol": [26.2, 25.0], "LDA": [27.0, 25.8]}, "reversed_state's_energy_meV_per_formula_unit": {"r²SCAN+rVV10": 14.9, "r²SCAN": 14.4, "PBEsol": 12.8, "LDA": 13.8}, "r²SCAN+rVV10": {"anions'_mean_travel_against_the_cations_A": 1.125, "effective_charge_of_an_anion_over_that_travel_e": -2.97, "images": {"charge_switched_uC_per_cm2": [0.0, 6.1, 16.6, 33.6, 57.4, 85.3, 115.1, 143.7, 171.2, 195.5, 213.2, 223.9, 230.1], "energy_meV_per_formula_unit": [0.0, 12.8, 54.4, 126.7, 222.9, 308.8, 343.2, 312.2, 231.7, 137.8, 66.2, 26.7, 14.9], "largest_force_left_eV_per_A": 0.07}}, "top": {"r²SCAN+rVV10": {"a_A": 3.251, "c_A": 4.623, "c_over_a": 1.422, "mean_u": 0.5008, "least_and_most_buckling_of_a_column_A": [-0.02, 0.01], "volume_per_cation_site_A3": 21.16, "by_element": {"Al": {"coordination": 3.3, "bond_A": 1.833, "bader_charge_e": 2.51}, "Y": {"coordination": 4.4, "bond_A": 2.147, "bader_charge_e": 1.92}, "Sc": {"coordination": 4.1, "bond_A": 2.027, "bader_charge_e": 1.85}, "N": {"coordination": 3.3, "bond_A": 1.88, "bader_charge_e": -2.3}}, "mean_stress_in_the_plane_GPa": -30.5}, "gap_eV": {"r²SCAN+rVV10": 1.87, "HSE06": 2.59}}}}, "lowest_free_path_found": {"search": "PET-MAD relaxed 10 paths, towards 1 reversed state. The one that was kept, by its r²SCAN+rVV10 top, began as the route by the layered hexagonal structure, taken by single columns. It has 22 high summits in PET-MAD, of which r²SCAN+rVV10 refined 1.", "barrier_meV_per_formula_unit": {"r²SCAN+rVV10": 66.3, "r²SCAN": 63.0, "PBEsol": 63.2, "LDA": 66.0, "HSE06": 62.1, "r²SCAN+rVV10 in VASP": 66.7}, "r²SCAN+rVV10": {"barrier_eV_per_cell": 3.18, "barrier_over_the_lowest_uniform_one": 0.19, "columns_at_the_top": {"under a fifth of the way": 10, "on their way": 1, "over four fifths of the way": 13}}, "top": {"r²SCAN+rVV10": {"a_A": 3.251, "c_A": 5.17, "c_over_a": 1.59, "mean_u": 0.5153, "least_and_most_buckling_of_a_column_A": [-0.71, 0.73], "volume_per_cation_site_A3": 23.66, "by_element": {"Al": {"coordination": 3.9, "bond_A": 1.898, "bader_charge_e": 2.49}, "Y": {"coordination": 4.0, "bond_A": 2.206, "bader_charge_e": 1.97}, "Sc": {"coordination": 4.0, "bond_A": 2.076, "bader_charge_e": 1.88}, "N": {"coordination": 3.6, "bond_A": 1.938, "bader_charge_e": -2.29}}, "mean_stress_in_the_plane_GPa": -3.1}, "gap_eV": {"r²SCAN+rVV10": 3.59, "HSE06": 4.38}}}, "changes": {"from": "Al0.75Sc0.25N with Y on 8.33% of the cation sites, as a (0001) film at 0% biaxial strain", "the barrier to uniform reversal by the layered hexagonal structure, in meV per formula unit": {"r²SCAN+rVV10": 68.5, "r²SCAN": 67.4, "PBEsol": 66.4, "LDA": 68.7, "HSE06": 67.3, "methods_agree_on_the_sign": "yes"}, "the barrier on the lowest free path found, in meV per formula unit": {"r²SCAN+rVV10": 0.9, "r²SCAN": 0.6, "PBEsol": 1.2, "LDA": 1.2, "HSE06": 0.5, "methods_agree_on_the_sign": "too close to tell"}, "the polarisation that reverses by the layered hexagonal structure, in μC/cm²": {"r²SCAN+rVV10": 6.3, "r²SCAN": 6.0, "PBEsol": 6.7, "LDA": 7.0, "methods_agree_on_the_sign": "yes"}}, "r²SCAN+rVV10_structure_at_the_top_by_the_layered_hexagonal_structure": {"cell_A": [[9.753, 0.0, 0.0], [0.0, 11.262, 0.0], [0.0, 0.0, 9.247]], "fractional_positions": {"Al": "0.0001 0.0039 0.9780; 0.1616 0.2502 0.9860; 0.0064 0.1603 0.2373; 0.1717 0.4063 0.2277; 0.9977 0.9974 0.4666; 0.1655 0.2464 0.4632; 0.9997 0.1485 0.7081; 0.0008 0.4936 0.9836; 0.1655 0.9240 0.2263; 0.9957 0.4975 0.4646; 0.1598 0.7512 0.4759; 0.9874 0.6756 0.7149; 0.1595 0.9171 0.7171; 0.3377 0.1728 0.2236; 0.5015 0.4109 0.2274; 0.5101 0.2484 0.4733; 0.3309 0.4991 0.9736; 0.4948 0.7562 0.9679; 0.4968 0.9276 0.2240; 0.5000 0.7570 0.4767; 0.5010 0.9205 0.7207; 0.8479 0.2362 0.9799; 0.6676 0.1618 0.2278; 0.6672 0.0001 0.4703; 0.8357 0.2375 0.4651; 0.6741 0.1529 0.7191; 0.8331 0.7597 0.9679; 0.8326 0.9310 0.2358; 0.6710 0.5042 0.4674; 0.8299 0.7578 0.4770; 0.6691 0.6831 0.7110; 0.8336 0.9211 0.7083", "Y": "0.1587 0.4116 0.7248; 0.9926 0.6689 0.2269; 0.8296 0.4031 0.7187; 0.6759 0.5152 0.9758", "Sc": "0.1554 0.7487 0.9635; 0.3234 0.0040 0.9746; 0.5100 0.2500 0.9743; 0.3310 0.0004 0.4693; 0.3365 0.1650 0.7211; 0.5080 0.4185 0.7156; 0.3344 0.6671 0.2215; 0.3344 0.4974 0.4670; 0.3339 0.6775 0.7177; 0.6727 0.9906 0.9745; 0.8331 0.4002 0.2276; 0.6590 0.6809 0.2338", "N": "0.0014 0.9997 0.2310; 0.1693 0.2443 0.2272; 0.0059 0.1604 0.4624; 0.1533 0.4081 0.4685; 0.9985 0.9921 0.7138; 0.1524 0.2271 0.7220; 0.0079 0.1622 0.9835; 0.1671 0.4169 0.9831; 0.0112 0.4818 0.2304; 0.1726 0.7667 0.2169; 0.9953 0.6660 0.4746; 0.1534 0.9109 0.4697; 0.9907 0.5207 0.7180; 0.1476 0.7569 0.7250; 0.9735 0.6543 0.9680; 0.1520 0.9201 0.9736; 0.3305 0.0092 0.2262; 0.5061 0.2477 0.2231; 0.3385 0.1821 0.4730; 0.5175 0.4103 0.4732; 0.3295 0.9861 0.7195; 0.5236 0.2418 0.7249; 0.3251 0.1798 0.9737; 0.4889 0.4225 0.9715; 0.3353 0.4838 0.2318; 0.4909 0.7709 0.2318; 0.3301 0.6806 0.4732; 0.5101 0.9179 0.4718; 0.3391 0.5063 0.7122; 0.5111 0.7628 0.7124; 0.3419 0.6615 0.9711; 0.4907 0.9128 0.9728; 0.6635 0.0012 0.2231; 0.8370 0.2259 0.2402; 0.6669 0.1613 0.4664; 0.8314 0.4099 0.4670; 0.6663 0.9939 0.7225; 0.8384 0.2158 0.7055; 0.6874 0.1648 0.9802; 0.8541 0.3955 0.9803; 0.6584 0.4992 0.2280; 0.8220 0.7759 0.2397; 0.6645 0.6703 0.4715; 0.8312 0.9237 0.4742; 0.6658 0.5256 0.7170; 0.8308 0.7607 0.7041; 0.6650 0.7021 0.9713; 0.8527 0.9146 0.9707"}}, "run_times": ["one route's r²SCAN+rVV10 relaxations and elastic bands in our DFT code, with starts and steps from PET-MAD (96 atoms): 1,376 s on 8 vCPUs (Intel Xeon).", "a search for paths with PET-MAD, and its r²SCAN+rVV10 saddles in our DFT code, 2 runs (96 atoms): 2,757 to 7,108 s each on 16 vCPUs (AMD EPYC, Intel Xeon).", "r²SCAN+rVV10 single points in our DFT code, with a search for lower electronic states and Bader charges (96 atoms): 695 s on 8 vCPUs (Intel Xeon).", "the phases, bands and saddle relaxed again in r²SCAN, in our DFT code, with steps from PET-MAD (96 atoms): 674 s on 8 vCPUs (AMD EPYC).", "r²SCAN single points in our DFT code, with a search for lower electronic states (96 atoms): 726 s on 8 vCPUs (Intel Xeon).", "the phases, bands and saddle relaxed again in PBEsol, in our DFT code, with steps from PET-MAD (96 atoms): 360 s on 8 vCPUs (AMD EPYC).", "PBEsol single points in our DFT code, with a search for lower electronic states (96 atoms): 161 s on 8 vCPUs (Intel Xeon).", "the phases, bands and saddle relaxed again in LDA, in our DFT code, with steps from PET-MAD (96 atoms): 877 s on 8 vCPUs (Intel Xeon).", "LDA single points in our DFT code, with a search for lower electronic states (96 atoms): 63 s on 8 vCPUs (Intel Xeon).", "HSE06 single points in our DFT code, with a search for lower electronic states (96 atoms): 26 s on one H100.", "r²SCAN+rVV10 single points in our DFT code, with a search for lower electronic states and Berry phases (96 atoms): 358 s on 8 vCPUs (AMD EPYC).", "r²SCAN single points in our DFT code, with a search for lower electronic states and Berry phases (96 atoms): 464 s on 8 vCPUs (Intel Xeon).", "PBEsol single points in our DFT code, with a search for lower electronic states and Berry phases (96 atoms): 330 s on 8 vCPUs (Intel Xeon).", "LDA single points in our DFT code, with a search for lower electronic states and Berry phases (96 atoms): 75 s on 8 vCPUs (AMD EPYC)."]}